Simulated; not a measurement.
{"formula": "MnP2O7", "space_group": "P-1", "property": "orbital make-up of the electronic states", "method": {"name": "r²SCAN+U (U = 1.7 eV on Mn), with Löwdin's projections of the states", "program": "our DFT code", "known_error": "In our tests on eleven compounds of Cr to Ni, VASP's U, which acts on other orbitals than our DFT code's, gave the d states 1 to 9 points more of the valence edge, in one made the lowest empty state another band's, and moved the d states' centre up by up to 0.4 eV and the anion's p down by up to 0.6 in the five where those were compared, while another choice of orbitals often changes a share by 10 to 60% of itself."}, "notes": ["Our DFT code projects the states on free atoms' orbitals, made orthogonal by Löwdin's method, and our own script averages over energy, so counts and shares are approximate.", "A shell's centre is the mean energy of the middle 80% of its filled states, over all its element's atoms, and its marks are the means around their 10% and 90% points. Its count includes its share of the bonds, so a formally empty shell has one too.", "What a shell has below the lowest energy that is counted, as in the 2s bands of N, O and F, is left out, so its count can be short.", "Energies are from the valence-band top, and states are counted down to −12 eV. A shell may have gaps between its marks, so its centre is a mean and needn't be a level. Weight in a distant band can pull a mark far out, and the centre too.", "The U lowers the filled states of the shell that it acts on and raises the empty ones, so these figures depend on its size.", "The shares of the highest filled and the lowest empty state are means over any states that are degenerate with them. Those within 0.3 eV can differ, since a flatter band nearby can outweigh that state.", "The rest of the states lies in shells that aren't named, such as most elements' outer s, or in no orbital, as between the atoms. Most metals' empty p shells aren't projected on, so their neighbours' counts and shares take in part of that weight.", "The remaining notes are on the crystal's structure and ground state.", "In our tests on oxides, the gap in r²SCAN with a U missed measured ones by 0.5 eV on average, and was about as often too wide as too narrow.", "r²SCAN+U can choose the wrong magnetic order, or give one to a crystal that really has none."], "caution": "The crystal's structure or ground state is in some doubt; see the notes after the results.", "structure": {"cell": {"a": 4.83, "b": 6.637, "c": 8.211, "alpha": 66.85, "beta": 89.54, "gamma": 89.42}, "sites": [["Mn", "2i", 0.2455, 0.2243, 0.238], ["P", "2i", 0.2514, 0.1036, 0.6584], ["P", "2i", 0.2664, 0.4424, 0.8239], ["O", "2i", 0.0535, 0.9565, 0.3123], ["O", "2i", 0.0786, 0.6377, 0.7296], ["O", "2i", 0.1527, 0.2823, 1.0002], ["O", "2i", 0.2798, 0.3206, 0.6929], ["O", "2i", 0.35, 0.1753, 0.4688], ["O", "2i", 0.4362, 0.4918, 0.1631], ["O", "2i", 0.4385, 0.9295, 0.7888]], "relaxed_in": "r²SCAN+U (U = 1.7 eV on Mn)", "starting_structure": "a calculated one from the Materials Project"}, "values": {"filled_shells": {"Mn 3d": {"electrons_per_atom": 4.7, "centre_eV": -4.14, "lower_mark_eV": -6.6, "upper_mark_eV": -1.3}, "P 3p": {"electrons_per_atom": 1.1, "centre_eV": -5.39, "lower_mark_eV": -9.1, "upper_mark_eV": -2.1}, "O 2p": {"electrons_per_atom": 5.0, "centre_eV": -2.96, "lower_mark_eV": -7.0, "upper_mark_eV": -0.5}}, "shares_within_0.3_eV_of_the_valence_band_top_percent": {"O 2p": 93, "Mn 3d": 5, "the rest": 2}, "shares_within_0.3_eV_of_the_conduction_band_bottom_percent": {"Mn 3d": 54, "O 2p": 35, "P 3p": 2, "the rest": 10}, "shares_of_the_highest_filled_state_percent": {"O 2p": 93, "Mn 3d": 5, "P 3p": 1, "the rest": 1}, "shares_of_the_lowest_empty_state_percent": {"Mn 3d": 57, "O 2p": 29, "P 3p": 4, "the rest": 11}, "other_spins_edge_below_the_valence_band_top_eV": 0.1, "other_spins_edge_above_the_conduction_band_bottom_eV": 0.8, "top_and_bottom_have_opposite_spins": false}, "ground_state": {"method": "r²SCAN+U", "program": "our DFT code", "energy_above_hull_meV_per_atom": 9, "magnetic_order": "ferromagnetic", "kind_of_order_is_decided_in_this_method": false}, "notes_on_the_results": {"notes": ["The remaining notes are on the crystal's structure and ground state.", "The crystal lies 9 meV per atom above another structure of this formula, one from the Materials Project in space group P-1 too but with its atoms arranged differently.", "The magnetic order is undecided, since the lowest states are too close to rank with confidence.", "The gap depends on the order: in r²SCAN+U and on the same k-points, another state, with opposed spins and no net moment, has a gap that is 0.09 eV wider."]}, "run_times": {"this_property": ["Our DFT code, r²SCAN+U single point with density of states (20 atoms, 80 k-points, 864-point k-mesh for the density of states, spin-polarised): 2.0 min on 16 vCPUs (AMD EPYC)."]}}